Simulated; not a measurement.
{"formula": "YbAgSi", "space_group": "P-62m", "property": "surface energy and work function", "of": {"face": "(0 0 0 1)", "terminations": ["Ag3Si2, with Yb3Si at 2.11 Å beneath it as cut", "Yb3Si, with Ag3Si2 at 2.11 Å beneath it as cut"]}, "method": {"name": "r²SCAN on a slab", "program": "dft", "known_error": "In our r²SCAN tests on four faces of Fe and Ni, work functions were 0.25 to 1.0 eV too low, and Fe's mean surface energy matched measurement; other magnets' are untested."}, "notes": ["The slab was started in the crystal's magnetic order, and no other was tried at the face.", "Its f electrons can settle in other orbitals than the crystal's, which isn't checked directly. In our tests that moved a metal's surface energy by about 0.1 J/m², and made an oxide's far too high.", "The surface stress is rough: in our test on one face of a metal, it went from 0.8 to 1.9 N/m with the mesh and the thickness.", "The moments are sizes, for each element's outermost atoms, however deep those lie. Each is within a sphere whose radius is about 0.4 of its atom's shortest bond, so a change in that bond at the face changes the value by that alone.", "The cut breaks 21.3 Yb–Ag (3.13 to 3.32 Å), 14.2 Yb–Si (2.97 Å) and 7.1 Ag–Si (2.72 Å) bonds per nm², for the two new faces together.", "The slab's two sides differ, so its energy and stress are their means, and any pair of numbers is in the order of the terminations.", "The slab is bare and stoichiometric. A learned potential (PET-OMat) chose its cut and starting positions, from which r²SCAN relaxed it, with its middle held. A reconstruction may have been missed, and no other thickness was tried.", "The values leave out spin–orbit coupling.", "The remaining notes are on the crystal's structure and ground state.", "A real form can lie above another if it is made at high pressure or temperature. DFT can also misrank two forms, as r²SCAN puts rutile above anatase, and hcp Co above bcc.", "r²SCAN binds trivalent Yb too weakly, by about 0.6 eV for each Yb atom beyond its usual error, and divalent YbCl₂ by 0.4, in our tests against measurement. It also puts Yb's filled 4f levels too high, which narrows the gap of a compound of divalent Yb or closes it."], "caution": "The crystal's structure or ground state is in some doubt; see the notes after the results.", "values": {"mean_surface_energy_J_per_m2": 1.46, "work_function_eV": [4.75, 3.31], "mean_tensile_surface_stress_averaged_over_directions_N_per_m": 0.4, "outer_atoms_move_out_from_slab_middle_A": [{"Ag": -0.11, "Si": -0.06}, {"Yb": -0.1, "Si": 0.09}], "moment_within_spheres_of_topmost_atoms_μB": [{"Yb": 0.09}, {"Yb": 0.18}], "their_moment_within_spheres_in_the_crystal_μB": [{"Yb": 0.4}, {"Yb": 0.4}]}, "structure": {"cell": {"a": 6.981, "c": 4.219}, "sites": [["Yb", "3f", 0.4232, 0, 0], ["Ag", "3g", 0.7538, 0, 0.5], ["Si", "1a", 0, 0, 0], ["Si", "2d", "1/3", "2/3", 0.5]], "relaxed_in": "r²SCAN", "starting_structure": "a measured one from the Crystallography Open Database", "slab": {"atoms": 27, "thickness_A": 12.7, "surface_cell": {"a": 6.98, "b": 6.98, "gamma": 120.0}}}, "ground_state": {"method": "r²SCAN", "program": "dft", "energy_above_hull_meV_per_atom": 19, "magnetic_order": "ferromagnetic", "kind_of_order_is_decided_in_this_method": false}, "notes_on_the_results": {"notes": ["The remaining notes are on the crystal's structure and ground state.", "Another structure of this formula, one built by analogy with a form of YbAgSn, in space group P-6m2, lies 16 meV per atom below the crystal.", "The magnetic order is undecided, since the lowest states are too close to rank with confidence. DFT often gives a metal weak moments that the real one lacks, so this one's may not be real.", "Spin–orbit coupling takes the ground state's density of states at the Fermi level from 1.74 to 2.17 per eV per atom. So large a change may come from a sharp peak, and is then unreliable.", "Spin–orbit coupling takes the ground state's largest spin moment from 0.40 to 0.25 μB."]}, "run_times": {"this_property": ["The learned potential PET-OMat, first guess at the structure, which DFT may not use (9 atoms): 10 s on 4 vCPUs (AMD EPYC).", "The learned potential PET-OMat, screening and relaxations of candidate slabs, 3 runs (at most 96 atoms): from 25 s (1 face) to 2.3 min (11 faces) on 16 vCPUs (AMD EPYC), summing to 3.4 min.", "r²SCAN relaxation in a fixed cell, 5 runs (spin-polarised, cell with vacuum, 5 steps): from 73 s (27 atoms, 36 k-points) to 5.6 min (36 atoms, 30 k-points) on 16 vCPUs (AMD EPYC), summing to 16 min.", "r²SCAN single point, 9 runs (spin-polarised): from 22 s (9 atoms, 1,024 k-points) to 6.0 min (36 atoms, 56 k-points, cell with vacuum) on 16 vCPUs, summing to 23 min.", "Together these used 11 vCPU-hours.", "These runs were for 5 cuts of its faces together."]}}